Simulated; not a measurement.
{"formula": "NpOF4", "space_group": "I4/m", "property": "refractive index and optical absorption", "method": {"name": "r²SCAN+rVV10 by independent particles, moved to HSE06's gap, without excitons, local fields, phonons or spin–orbit coupling", "program": "dft", "known_error": "We have no test on magnets, and in our tests on 54 other crystals with direct gaps over 1.2 eV, it missed the refractive index measured below the gap by 3% on average."}, "notes": ["Spin–orbit coupling, which is left out, splits a partly filled f shell, and may change the gap and this spectrum markedly.", "The onsets share the error of HSE06's gap. We have no test on such magnets, and in our tests on four magnetic dioxides of actinides HSE06 missed the measured gap by 0.3 eV on average.", "The remaining notes are on the crystal's structure and ground state.", "A partly filled 5f shell has several states in r²SCAN, and a calculation can end in one that is up to 0.1 eV per atom above the lowest, with another gap and another ranking of the magnetic orders.", "The ground state's moments on neptunium are the spins alone, without the orbital moments that spin–orbit coupling brings. The real moments on neptunium, and their order, may be quite different, or they may vanish.", "r²SCAN puts the filled 5f levels of neptunium too high and the empty ones too low, so the real gap may be much wider than r²SCAN's, as it was by 1.5 to 2 eV in our tests of three dioxides.", "With spin–orbit coupling a gap in r²SCAN+rVV10 is usually too narrow, so it needn't be nearer the real one than the gap without.", "r²SCAN+rVV10 can choose the wrong magnetic order, or give one to a crystal that really has none."], "structure": {"cell": {"a": 6.513, "c": 4.07}, "sites": [["Np", "2a", 0, 0, 0], ["O", "2b", 0, 0, 0.5], ["F", "8h", 0.0984, 0.2907, 0]], "relaxed_in": "r²SCAN+rVV10", "starting_structure": "a calculated one from the Alexandria database"}, "values": {"refractive_index_at_long_wavelengths": 1.88, "electronic_permittivity": 3.53, "refractive_index_at_589_nm": 1.93, "refractive_index_at_589_nm_by_polarisation": {"across c": 1.8, "along c": 2.16}, "birefringence_at_long_wavelengths": 0.311, "birefringence_at_589_nm": 0.359, "abbe_number": 24, "onset_of_direct_absorption_at_1_per_μm_eV": 4.91, "onset_above_band_gap_eV": 1.0, "onset_of_direct_absorption_at_10_per_μm_eV": 4.97, "direct_absorption_at_589_nm_per_μm": 0, "efficiency_of_an_ideal_solar_cell_0.5_μm_thick_by_direct_absorption_percent": 0.0}, "ground_state": {"method": "r²SCAN+rVV10", "program": "dft", "energy_above_hull_meV_per_atom": 107, "magnetic_order": "antiferromagnetic"}, "notes_on_the_results": {"notes": ["Every transition is moved up by 1.90 eV, which makes the least direct gap 3.92 eV, as in HSE06. That is also its band gap, to within 0.02 eV.", "The transition across r²SCAN+rVV10's least direct gap is forbidden or nearly so: its Kane energy 2|p|²/m is under 0.01 eV. The first transition at that point whose mean Kane energy is 1 eV or more lies 1.18 eV higher.", "Direct absorption that is under 1 per μm, but can still matter in a thick piece, begins at the least direct gap of 3.92 eV.", "The polarisations' onsets lie close together: their spread, from where one reaches 1 per μm to where all do, is 0.04 eV.", "Up to 11 eV, the mean ε₂, smoothed by 0.1 eV, has 7 peaks, of which the lowest in energy and the most prominent are 6.6 at 5.1 eV, 4.2 at 6.6 eV, 4.2 at 9.4 eV and 2.3 at 10.2 eV.", "In a magnet one shift for all transitions is crude, and those within an ion's own shell, which colour many such crystals, are missing. Local fields would lower the index and the absorption most for light polarised perpendicular to its chains. With Np, spin–orbit coupling could lower the edge by anything from almost nothing to about 1.2 eV, and no value from this spectrum is corrected for that. If p, d or f levels of Np form a band edge, spin–orbit coupling mixes them, which can brighten a weak or forbidden transition, though not one that parity forbids. r²SCAN+rVV10 misplaces the f levels of Np, so the transitions from or to them are unreliable."]}, "run_times": {"this_property": ["HSE06 single point with band energies, 2 runs (24 atoms, 3×3×3 k-mesh, bands at 4 k-points, spin-polarised): 2.9 to 4.0 min each on 16 vCPUs.", "PBEsol+U single point, 2 runs (24 atoms, 2×2×2 k-mesh, spin-polarised): 8 to 21 s each on 4 vCPUs.", "PBEsol+U search for the lowest filling of the orbitals (24 atoms, 2×2×2 k-mesh, spin-polarised, light settings): 16 s on 4 vCPUs (Intel Xeon).", "r²SCAN+rVV10 single point with independent-particle optics, 2 runs (24 atoms, 180 k-points, spin-polarised): 42 s (1 k-point for the optics, 83 empty bands) and 11 min (122 empty bands, k·p interpolation between the k-points) on 16 vCPUs (Intel Xeon).", "Together these used 5.0 vCPU-hours."]}}